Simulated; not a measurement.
{"material": "amorphous SiO₂/largely crystalline HfO₂ with an oxide layer of 50% Eu and 50% Rb", "family": "dipole layers between amorphous silica and largely crystalline hafnia", "design": {"dopant": "Eu", "codopant": "Rb", "share": 50}, "added_cations_1e14_per_cm2": {"Eu": 3.63, "Rb": 3.63}, "method": "Learned potentials made this structure. NEP89 quenched the two films, and PET-MAD relaxed them, and then, with every mass set to 25 u, melted the middle of the stack at 5000 K, held it at 3200 K for 4.5 ps, cooled it to 1400 K in 9 ps and then to 100 K, and relaxed it. r²SCAN in VASP at 420 eV (PAW, Γ point, dipole correction) then relaxed it for up to 12 steps, towards 0.12 eV/Å. Atoms tagged 0 stayed where the potentials put them, and those tagged 2 moved as one body. A threshold shift is the vacuum step of a blank, which is the same stack with a layer of HfO₂, less this stack's. The learned potential is poor for open 4f shells, so it melted Y in place of Eu, and only the DFT relaxation tells the two apart. There Eu is trivalent, with its 4f electrons held in the core, so their levels are left out of the gap. Our DFT code has no PAW file of Eu, Gd or Yb with 4f in the core, so VASP calculated these cells. The undoped ones are our DFT code's.", "check_against_measurements": "This method missed its check: for six elements, differences between mean shifts were 0.32 V off, where 0.25 was allowed and predicting no change gives 0.44. That supports a large change's direction, and not its size. The other quantities are unchecked. No measured shift was compared for Eu. No measured shift was compared for Rb.", "limits": "There is no silicon channel, gate metal or fixed charge, and the layer was put at the interface by hand. The potentials have no explicit long-range electrostatics. PET-MAD's energies favour large dipoles more than r²SCAN's do, so it probably exaggerates differences between layers. The slab's free faces can set its gap. The melt's height is fixed by an assumed volume for each oxide, which the added thickness mostly repeats.", "note": "This is one small glass. Its step scatters from glass to glass by 0.6 to 1.2 V, depending on the layer, so only the mean of many is a prediction. A state's shares are of its weight inside VASP's PAW spheres, and another division would give other shares.", "zero_of_the_shifts": "The blank only adds HfO₂ to HfO₂, which should shift nothing, yet its vacuum step lies 0.26 ± 0.05 V from that of the stack with no layer, for an unknown cause. So the zero of these shifts is unsure by about that much, and those from the blank were mostly more negative than the measured ones.", "threshold_shift_of_all_cells_V": {"mean": -1.35, "standard_error": 0.097, "cells": 124, "mean_from_the_stack_with_no_layer": -1.085}, "r2SCAN": {"vacuum_step_hafnia_less_silica_eV": -0.231, "slab_gap_eV": 4.136, "highest_filled_state_shares": {"Si": 0.0, "O": 0.92, "Hf": 0.05, "Eu": 0.03, "Rb": 0.0}, "lowest_empty_state_shares": {"Si": 0.36, "O": 0.53, "Hf": 0.07, "Eu": 0.02, "Rb": 0.03}, "threshold_shift_V": -1.681, "largest_force_left_eV_per_angstrom": 0.114, "dopants": {"Eu": {"effective_coordination_number": 5.56, "oxygen_bond_angstrom": 2.34, "share_of_its_oxygens_on_Si": 0.21, "share_of_its_oxygens_on_Hf": 0.79}, "Rb": {"effective_coordination_number": 5.71, "oxygen_bond_angstrom": 2.883, "share_of_its_oxygens_on_Si": 0.92, "share_of_its_oxygens_on_Hf": 0.24}}, "Si_O_Si_bridges": 43, "oxygens_on_one_Si": 10, "O_O_bonds": 0}, "structure_from_the_learned_potentials": {"cell_angstrom": [10.5, 10.5, 29.0], "elements": "Si Si O O O O Si Si O Si Si Si O O Si O O O O O Si Si Si O Si Si O O Si Si O Si O O O O O Si Si O O O O O O O O O O O Si O Si O O O Si O O O Si O O O O O O O O Si Si O O O O O O O O Hf Hf O Hf Hf O O Hf O O Hf Hf O O O Hf O O O O O O O Hf O O Hf Hf Hf Hf O O Hf Hf O O O Hf Hf O O O O O O Hf O O Hf Hf O O O O Hf O O Hf O O O Hf O Hf O O Eu Rb O O O Eu O Rb Eu O O Rb O Rb Eu", "tags": "0101000101110111110101010110000011101111000110111011010110100001100110101222221122222221122112121212111111122221122122211121221212122111112211111111111111111111", "positions_angstrom": [[0.085, 1.847, 6.099], [1.034, 8.237, 9.219], [5.733, 1.923, 8.761], [2.443, 4.843, 13.195], [9.48, 2.924, 5.468], [9.494, 8.159, 6.039], [8.336, 3.964, 6.094], [1.11, 8.728, 12.297], [6.788, 7.422, 5.809], [3.714, 4.167, 14.011], [6.924, 1.996, 9.849], [2.621, 9.703, 14.965], [6.843, 3.628, 5.52], [3.173, 0.77, 14.977], [5.858, 7.907, 10.679], [5.079, 5.043, 13.695], [7.476, 8.034, 10.419], [10.08, 9.161, 12.628], [8.656, 5.58, 5.99], [8.788, 9.244, 15.11], [0.212, 9.227, 6.39], [8.685, 4.254, 10.824], [4.4, 2.756, 8.366], [9.2, 4.379, 12.278], [8.275, 7.118, 6.471], [8.573, 7.127, 9.598], [1.185, 7.106, 12.511], [4.267, 8.167, 5.027], [3.259, 9.254, 5.778], [3.869, 7.798, 8.146], [1.657, 8.867, 5.666], [5.261, 3.991, 5.781], [3.354, 4.203, 15.577], [8.323, 5.667, 10.123], [1.494, 6.515, 15.101], [4.216, 2.88, 5.156], [5.462, 9.237, 11.51], [6.26, 10.437, 12.212], [5.131, 6.613, 13.184], [3.627, 3.192, 9.655], [1.594, 2.156, 5.55], [10.28, 0.24, 5.903], [2.362, 7.375, 8.574], [4.894, 7.945, 9.383], [2.145, 9.459, 13.327], [8.092, 7.309, 8.091], [8.337, 1.542, 9.156], [3.925, 2.678, 13.385], [7.288, 3.405, 10.577], [3.715, 9.208, 7.348], [4.491, 1.487, 14.359], [1.461, 8.965, 10.664], [5.203, 6.975, 5.706], [5.434, 6.621, 11.567], [8.313, 3.641, 7.675], [7.681, 10.09, 12.855], [9.076, 9.965, 13.669], [0.012, 2.103, 7.7], [10.207, 7.386, 9.683], [4.516, 6.73, 7.146], [3.172, 1.799, 5.827], [5.078, 5.465, 5.081], [3.427, 1.845, 7.438], [8.804, 4.15, 18.54], [9.854, 3.594, 9.82], [3.462, 0.288, 5.27], [4.916, 3.97, 7.393], [1.227, 9.734, 15.804], [6.455, 1.075, 11.108], [9.313, 2.744, 8.568], [2.132, 6.389, 13.636], [0.502, 9.185, 8.008], [8.18, 2.165, 16.353], [4.413, 4.262, 22.16], [1.937, 2.507, 23.918], [4.746, 6.012, 23.972], [9.996, 2.504, 23.972], [1.937, 6.009, 23.918], [6.028, 6.809, 16.668], [9.568, 7.751, 19.713], [3.303, 9.508, 22.445], [7.186, 9.51, 23.916], [5.891, 7.758, 23.546], [0.639, 4.254, 23.547], [4.413, 0.76, 22.161], [1.885, 7.759, 21.959], [0.638, 7.755, 23.546], [4.25, 7.705, 18.61], [5.989, 3.975, 18.108], [0.642, 0.755, 23.547], [8.554, 9.508, 22.444], [9.463, 7.125, 17.772], [5.975, 5.93, 19.925], [9.666, 0.756, 22.16], [6.341, 2.119, 17.326], [7.136, 7.755, 21.959], [6.749, 10.368, 17.094], [1.937, 9.507, 23.918], [0.733, 8.962, 19.642], [7.187, 6.01, 23.919], [7.11, 1.664, 19.106], [3.301, 9.36, 20.375], [4.635, 4.426, 19.707], [3.444, 4.605, 18.18], [4.387, 1.503, 17.859], [2.325, 7.619, 19.614], [10.243, 4.486, 19.894], [3.302, 6.011, 22.445], [5.888, 0.758, 23.547], [4.745, 9.508, 23.971], [7.183, 2.507, 23.916], [3.973, 0.707, 19.631], [10.086, 0.278, 16.128], [9.996, 6.006, 23.969], [1.886, 4.258, 21.962], [1.976, 7.152, 17.662], [8.552, 2.505, 22.446], [8.553, 6.006, 22.444], [4.743, 2.511, 23.973], [8.924, 9.659, 20.371], [10.272, 2.472, 20.191], [0.769, 4.384, 17.907], [9.663, 4.254, 22.161], [2.005, 1.026, 18.958], [3.303, 2.51, 22.444], [7.135, 0.757, 21.96], [9.58, 4.978, 15.835], [5.888, 4.259, 23.548], [9.624, 3.364, 16.896], [7.133, 4.259, 21.962], [8.759, 5.94, 20.349], [1.886, 0.76, 21.96], [9.664, 7.757, 22.157], [5.53, 7.909, 20.083], [5.687, 9.966, 19.818], [5.481, 2.105, 15.42], [7.499, 10.284, 18.936], [3.901, 2.577, 20.36], [4.414, 7.76, 22.158], [9.996, 9.505, 23.971], [0.283, 0.546, 19.83], [0.659, 6.339, 19.869], [0.444, 6.164, 16.876], [9.616, 0.254, 18.132], [6.195, 7.552, 13.887], [2.592, 2.78, 17.27], [7.616, 2.827, 13.676], [7.357, 8.048, 19.093], [3.594, 7.095, 13.498], [0.59, 2.03, 16.432], [3.869, 6.371, 16.809], [9.725, 0.85, 14.154], [1.791, 4.872, 10.386], [6.144, 8.721, 15.742], [3.827, 8.796, 15.555], [3.402, 6.028, 20.419], [3.135, 0.963, 10.961], [5.272, 0.418, 13.404], [8.838, 6.567, 13.672], [7.342, 5.845, 18.224]]}, "structure_after_r2SCAN": {"cell_angstrom": [10.5, 10.5, 29.0], "elements": "Si Si O O O O Si Si O Si Si Si O O Si O O O O O Si Si Si O Si Si O O Si Si O Si O O O O O Si Si O O O O O O O O O O O Si O Si O O O Si O O O Si O O O O O O O O Si Si O O O O O O O O Hf Hf O Hf Hf O O Hf O O Hf Hf O O O Hf O O O O O O O Hf O O Hf Hf Hf Hf O O Hf Hf O O O Hf Hf O O O O O O Hf O O Hf Hf O O O O Hf O O Hf O O O Hf O Hf O O Eu Rb O O O Eu O Rb Eu O O Rb O Rb Eu", "tags": "0101000101110111110101010110000011101111000110111011010110100001100110101222221122222221122112121212111111122221122122211121221212122111112211111111111111111111", "positions_angstrom": [[0.085, 1.847, 6.099], [1.054, 8.241, 9.218], [5.733, 1.923, 8.761], [2.722, 4.697, 13.03], [9.48, 2.924, 5.468], [9.494, 8.159, 6.039], [8.336, 3.964, 6.094], [1.339, 8.626, 12.278], [6.788, 7.422, 5.809], [4.02, 4.026, 13.827], [6.927, 1.999, 9.857], [2.801, 9.68, 14.909], [6.843, 3.628, 5.52], [3.398, 0.743, 14.924], [5.862, 7.903, 10.652], [5.4, 4.86, 13.465], [7.477, 8.016, 10.398], [10.3, 8.961, 12.643], [8.656, 5.58, 5.99], [8.863, 9.246, 14.977], [0.212, 9.227, 6.39], [8.728, 4.256, 10.818], [4.4, 2.756, 8.366], [9.3, 4.37, 12.253], [8.275, 7.118, 6.471], [8.591, 7.128, 9.596], [1.55, 7.009, 12.441], [4.267, 8.167, 5.027], [3.259, 9.254, 5.778], [3.869, 7.798, 8.146], [1.657, 8.867, 5.666], [5.261, 3.991, 5.781], [3.658, 4.101, 15.387], [8.369, 5.662, 10.114], [1.599, 6.271, 15.008], [4.216, 2.88, 5.156], [5.531, 9.235, 11.504], [6.444, 10.371, 12.174], [5.36, 6.472, 13.117], [3.636, 3.2, 9.658], [1.594, 2.156, 5.55], [10.28, 0.24, 5.903], [2.362, 7.375, 8.574], [4.895, 7.987, 9.362], [2.394, 9.394, 13.256], [8.092, 7.309, 8.091], [8.338, 1.539, 9.149], [4.249, 2.515, 13.247], [7.33, 3.404, 10.574], [3.715, 9.208, 7.348], [4.765, 1.398, 14.335], [1.566, 8.932, 10.64], [5.203, 6.975, 5.706], [5.382, 6.6, 11.478], [8.313, 3.641, 7.675], [7.945, 10.019, 12.588], [9.263, 9.892, 13.535], [0.012, 2.103, 7.7], [10.22, 7.406, 9.683], [4.516, 6.73, 7.146], [3.172, 1.799, 5.827], [5.078, 5.465, 5.081], [3.427, 1.845, 7.438], [9.08, 4.026, 18.545], [9.882, 3.586, 9.804], [3.462, 0.288, 5.27], [4.916, 3.97, 7.393], [1.369, 9.725, 15.67], [6.478, 1.076, 11.118], [9.313, 2.744, 8.568], [2.367, 6.196, 13.608], [0.502, 9.185, 8.008], [8.511, 2.019, 16.271], [4.662, 4.212, 22.005], [2.186, 2.457, 23.763], [4.995, 5.962, 23.817], [10.245, 2.455, 23.817], [2.186, 5.959, 23.763], [6.32, 6.794, 16.496], [9.833, 7.704, 19.605], [3.552, 9.459, 22.29], [7.435, 9.46, 23.761], [6.14, 7.708, 23.391], [0.888, 4.204, 23.392], [4.662, 0.71, 22.006], [2.135, 7.71, 21.804], [0.888, 7.705, 23.391], [4.512, 7.653, 18.466], [6.25, 3.884, 17.993], [0.891, 0.705, 23.392], [8.803, 9.458, 22.29], [9.735, 7.137, 17.665], [6.219, 5.875, 19.779], [9.915, 0.706, 22.005], [6.628, 2.031, 17.271], [7.385, 7.705, 21.804], [7.03, 10.348, 17.027], [2.186, 9.457, 23.763], [1.005, 8.901, 19.53], [7.436, 5.96, 23.764], [7.424, 1.601, 19.025], [3.564, 9.292, 20.24], [4.877, 4.39, 19.553], [3.705, 4.563, 18.025], [4.72, 1.383, 17.787], [2.593, 7.58, 19.439], [10.543, 4.417, 19.828], [3.551, 5.961, 22.29], [6.138, 0.708, 23.392], [4.994, 9.458, 23.816], [7.433, 2.457, 23.762], [4.241, 0.637, 19.544], [10.222, 0.308, 16.009], [10.246, 5.956, 23.814], [2.135, 4.208, 21.807], [2.231, 7.151, 17.487], [8.802, 2.455, 22.291], [8.802, 5.956, 22.289], [4.992, 2.462, 23.818], [9.2, 9.602, 20.246], [10.637, 2.408, 20.05], [1.041, 4.283, 17.813], [9.912, 4.204, 22.006], [2.3, 0.904, 18.825], [3.552, 2.46, 22.29], [7.385, 0.707, 21.805], [9.703, 4.938, 15.918], [6.137, 4.209, 23.393], [9.882, 3.294, 16.893], [7.382, 4.21, 21.807], [9.056, 5.908, 20.229], [2.135, 0.71, 21.805], [9.913, 7.707, 22.002], [5.78, 7.839, 19.95], [5.944, 9.894, 19.713], [5.716, 2.084, 15.388], [7.756, 10.212, 18.866], [4.128, 2.541, 20.201], [4.664, 7.71, 22.003], [10.245, 9.456, 23.816], [0.568, 0.466, 19.685], [0.942, 6.273, 19.638], [0.695, 6.085, 16.879], [9.88, 0.195, 18.02], [6.471, 7.428, 13.706], [2.886, 2.653, 17.134], [7.843, 2.759, 13.66], [7.617, 8.003, 18.993], [3.866, 6.844, 13.747], [0.806, 1.972, 16.292], [4.139, 6.332, 16.577], [9.936, 0.778, 13.97], [1.809, 4.878, 10.338], [6.409, 8.75, 15.576], [4.016, 8.789, 15.483], [3.658, 5.995, 20.271], [3.186, 0.962, 11.014], [5.629, 0.262, 13.527], [9.11, 6.495, 13.765], [7.636, 5.792, 18.057]]}, "run_times": ["melt and quench of 2 cells with the learned potential PET-MAD, 64 runs (160 atoms): 1,997 to 6,272 s each on 4 vCPUs (AMD EPYC, Intel Xeon).", "r²SCAN relaxation in VASP, 124 runs (160 atoms): 859 to 5,820 s each on 16 vCPUs (AMD EPYC, Intel Xeon).", "HSE06 single point in VASP, 4 runs (160 atoms): 1,174 to 1,704 s each on 16 vCPUs (AMD EPYC).", "r²SCAN relaxation in VASP, with no result as it passed its time limit: 24,004 s on 16 vCPUs (AMD EPYC)."]}